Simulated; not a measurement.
{"formula": "Ca3Ru2Zn9", "space_group": "Immm", "property": "orbital make-up of the electronic states", "method": {"name": "r²SCAN, with Löwdin's projections of the states", "program": "our DFT code", "known_error": "In our tests on 61 crystals, our DFT code and VASP agreed within 0.05 eV on a centre and 1 point on a share nine times in ten, but another choice of orbitals often changes a share by 10 to 60% of itself, and typically moves a centre by 0.1 eV, or by 0.3 for an early metal's d and 0.7 for a metal's p."}, "notes": ["Our DFT code projects the states on free atoms' orbitals, made orthogonal by Löwdin's method, and our own script averages over energy, so counts and shares are approximate.", "A shell's centre is the mean energy of the middle 80% of its filled states, over all its element's atoms, and its marks are the means around their 10% and 90% points. Its count includes its share of the bonds, so a formally empty shell has one too.", "In our tests against measurement (in arXiv:1505.05245 and arXiv:2007.11150), r²SCAN put the d states of Zn and Cd 1.6 to 3.2 eV too high.", "Energies are from the Fermi level, and states are counted down to −12 eV, or −17 for Zn 3d. A shell may have gaps between its marks, so its centre is a mean and needn't be a level. Weight in a distant band can pull a mark far out, and the centre too.", "Densities of states are of both spins, and are converged to about 5%, except beside narrow peaks and in dips. Those at the Fermi level are averaged over about 0.1 eV, so beside a steep edge they take in its tail.", "The empty d shell of Ca is projected on for the shares, and not for the counts.", "The d shell of Ca is wide enough to take in part of the neighbours' states, so its weight at the Fermi level can be too high."], "caution": "Some of these results are doubtful; see the notes after them.", "values": {"filled_shells": {"Ru 4d": {"electrons_per_atom": 8.1, "centre_eV": -1.76, "lower_mark_eV": -4.1, "upper_mark_eV": -0.6}, "Zn 3d": {"electrons_per_atom": 10.0, "centre_eV": -7.38, "lower_mark_eV": -7.8, "upper_mark_eV": -6.9}}, "states_at_the_fermi_level_per_eV_per_atom": 0.41, "mean_states_per_eV_per_atom_in_ranges_from_the_fermi_level": {"−1.5 to 0 eV": 0.63, "−0.3 to 0 eV": 0.48, "0 to 0.3 eV": 0.45, "0 to 1.5 eV": 0.47}, "shares_at_the_fermi_level_percent": {"Ru 4d": 27, "Ca 3d": 22, "Zn 3d": 1, "the rest": 50}, "states_at_the_fermi_level_per_eV_per_atom_of_its_element": {"Ca 3d": 0.41, "Ru 4d": 0.77, "Zn 3d": 0.009}}, "structure": {"cell": {"a": 4.262, "b": 9.241, "c": 12.724}, "sites": [["Ca", "2a", 0, 0, 0], ["Ca", "4i", 0, 0, 0.3018], ["Ru", "4h", 0, 0.1781, 0.5], ["Zn", "2d", 0.5, 0, 0.5], ["Zn", "8l", 0, 0.2789, 0.117], ["Zn", "8l", 0, 0.3557, 0.3443]], "relaxed_in": "r²SCAN", "starting_structure": "a calculated one from the Alexandria database"}, "ground_state": {"method": "r²SCAN", "program": "our DFT code", "energy_above_hull_meV_per_atom": 28, "magnetic_order": "none"}, "notes_on_the_results": {"notes": ["Within 1.5 eV of the Fermi level the density of states, per eV and atom and averaged over about 0.1 eV, is highest (1.01) at −1.05 eV. It stays above half of that from −2.48 to −0.73 eV, which reaches beyond those 1.5 eV. Within 1.5 eV of the Fermi level it is lowest (0.40) at +0.05 eV.", "The rest of the states lies in shells that aren't named, such as most elements' outer s, or in no orbital, as between the atoms. At the Fermi level it is so large that the named shells are a poor description. Most metals' empty p shells aren't projected on, so their neighbours' counts and shares take in part of that weight."]}, "run_times": {"this_property": ["Our DFT code, r²SCAN single point with density of states, 2 runs (14 atoms, 9×9×9 k-mesh, 17×17×17 k-mesh for the density of states): 1.7 to 2.2 min each on 16 vCPUs (AMD EPYC).", "Of these, the runs added for the analysis of the shells (methods run: r²SCAN) used 35 vCPU-minutes.", "Of these, the runs added for the analysis of the Fermi level (methods run: r²SCAN) used 28 vCPU-minutes.", "A calculation may also rest on runs that weren't added for it."]}}